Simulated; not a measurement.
{"material": "amorphous Ti₆₉Ir₂₅Zr₆", "family": "amorphous metals", "design": {"base": "Ti", "second": "Ir", "second_percent": 25, "third": "Zr", "third_percent": 6, "fourth": null, "fourth_percent": 0}, "nominal_atomic_percent": {"Ir": 25.0, "Ti": 69.0, "Zr": 6.0}, "method": "One cell of this glass, which learned potentials quenched from the melt and DFT then relaxed. One cell's values scatter about the glass's. So fast a quench leaves more disorder than a real glass has, and the composition may really crystallise or unmix. VASP then calculated the cells in r²SCAN at one k-point, without spin. A cell counts as relaxed if no force is over 0.15 eV/Å. For the moduli, our DFT code relaxed the atoms of this cell further, to a tolerance of 0.01 eV/Å, in r²SCAN at one k-point, at VASP's volume and with spin treated as in VASP. No atom moved by more than 0.06 Å. Our DFT code then relaxed the atoms again under each of six strains, at ±1%. A cell gives no moduli if an atom then moves by over 0.15 Å. One k-point is coarse for a metal, so a finer mesh could move the moduli either way. The moduli are Voigt's averages, an upper bound. Neighbours are counted within the mean of their solid-angle shells, and their means are over the atoms. The mean bond length averages each kind of bond's median. The formation energy is from the elements' crystals and molecules, whose runs had their own cutoff and k-meshes, with no correction.", "check_against_measurements": {"summary": "Against measurements on amorphous metals, this method's mean error, and its root-mean-square error in a change, were: density 3% high and 9% (31 cases); Young's modulus 9% low and 17% (58 cases, and 2 with no value). Over amorphous materials of all sorts, they were 1% high and 2% for 50 bond lengths, and 1% high and 13% for 53 coordination numbers. No formation energy or thermal conductivity was compared. Magnetisations were compared almost only for alloys rich in Fe, Co and Ni. The spins start parallel, so a dilute alloy can keep a moment here and really be no ferromagnet, as Co₄₅Y₅₅ did, with 0.12 T. Moduli for which DFT relaxed the atoms under strain, as here, weren't compared with measurements. In those that were, a learned potential proposed how the atoms shift, which relaxes them less fully, and so gives stiffer values. So this record's method is probably further below measured moduli, on average, than that comparison shows.", "properties": {"density": {"bar": "missed, with an error in a change of 9%, against a bar of 5.5% and 80% for predicting no change", "least_change_taken_as_resolved": "10%"}, "Young's modulus": {"bar": "unchecked", "least_change_taken_as_resolved": "22%"}}}, "atoms_in_the_cell": {"Ir": 26, "Ti": 71, "Zr": 6}, "density_g_per_cm3": 8.643, "youngs_modulus_gpa": 82.027, "mean_coordination": 12.602, "mean_bond_length_angstrom": 2.885, "formation_energy_ev_per_atom": -0.464, "bulk_modulus_gpa": 138.217, "shear_modulus_gpa": 29.273, "failures": [], "structure_from_the_learned_potential": {"cubic_cell_side_angstrom": 11.993, "positions_angstrom": {"Ir": [[9.82, 9.582, 2.874], [10.247, 2.235, 5.862], [7.174, 7.219, 10.704], [3.89, 6.125, 6.721], [1.142, 9.701, 7.485], [2.09, 10.123, 1.924], [8.51, 1.159, 10.339], [2.756, 10.203, 9.727], [3.556, 1.672, 0.515], [3.244, 2.099, 8.115], [4.956, 5.731, 11.71], [7.519, 1.578, 2.337], [10.113, 3.484, 9.592], [5.446, 5.566, 2.475], [1.202, 6.726, 1.384], [6.502, 8.723, 8.633], [5.942, 1.683, 9.012], [4.305, 11.991, 4.64], [11.301, 0.299, 1.581], [7.85, 9.43, 4.737], [2.201, 3.133, 3.587], [3.686, 8.142, 4.885], [11.648, 6.422, 5.182], [3.855, 3.541, 5.777], [8.035, 4.52, 6.077], [10.539, 10.442, 8.006]], "Ti": [[1.422, 8.172, 3.544], [7.402, 5.627, 0.647], [4.367, 3.541, 10.382], [3.607, 0.685, 10.218], [5.87, 7.787, 3.827], [11.883, 11.903, 6.208], [11.13, 1.507, 11.27], [10.373, 1.151, 8.421], [6.781, 11.824, 4.23], [5.388, 0.353, 1.871], [9.232, 8.691, 9.746], [0.835, 0.129, 8.977], [6.969, 4.053, 10.228], [3.247, 11.575, 7.455], [1.477, 11.698, 11.788], [1.56, 7.385, 6.381], [2.649, 4.602, 8.237], [6.258, 0.936, 11.373], [1.068, 4.322, 5.721], [3.241, 5.667, 4.11], [10.442, 4.523, 7.189], [2.599, 0.475, 2.663], [7.083, 10.122, 11.173], [4.349, 10.489, 0.202], [4.363, 9.974, 3.1], [6.033, 8.089, 0.976], [6.234, 7.203, 6.494], [9.097, 6.899, 5.543], [5.788, 3.295, 0.927], [5.852, 4.917, 4.933], [5.243, 10.859, 9.164], [5.008, 6.188, 9.11], [7.707, 4.219, 2.942], [8.743, 11.86, 6.337], [8.164, 7.16, 2.91], [8.504, 9.032, 7.093], [9.874, 5.302, 1.666], [10.044, 2.495, 2.524], [0.109, 5.332, 9.201], [0.565, 2.477, 7.461], [2.411, 1.376, 5.585], [5.607, 1.127, 6.618], [10.974, 9.273, 5.399], [10.929, 7.376, 2.868], [2.475, 5.772, 10.898], [2.268, 10.237, 5.291], [2.106, 7.453, 9.032], [8.817, 8.295, 0.526], [0.822, 2.303, 1.356], [10.145, 4.493, 4.394], [9.466, 5.631, 10.735], [10.126, 11.132, 10.525], [4.59, 8.293, 10.548], [11.84, 4.439, 11.97], [7.221, 10.042, 2.152], [7.829, 2.28, 4.896], [10.95, 7.585, 7.738], [8.865, 11.971, 0.943], [4.84, 2.521, 3.699], [9.607, 11.942, 3.972], [0.463, 4.81, 2.918], [5.718, 10.123, 6.201], [0.188, 10.931, 3.531], [5.629, 4.0, 7.679], [3.909, 8.728, 7.609], [3.636, 7.362, 1.684], [8.149, 2.556, 7.87], [7.795, 11.476, 8.605], [0.041, 1.847, 4.135], [2.09, 8.658, 11.743], [0.236, 9.495, 9.853]], "Zr": [[11.509, 9.686, 0.838], [1.527, 2.798, 10.419], [3.015, 4.291, 1.293], [11.509, 7.227, 11.297], [8.159, 6.158, 8.294], [8.721, 3.088, 0.193]]}}, "structure_relaxed_by_dft": {"cubic_cell_side_angstrom": 11.977, "positions_angstrom": {"Ir": [[9.777, 9.398, 2.928], [10.213, 2.148, 5.874], [7.163, 7.165, 10.669], [3.861, 6.178, 6.739], [1.19, 9.697, 7.476], [2.257, 10.216, 1.943], [8.475, 1.096, 10.296], [2.744, 10.171, 9.755], [3.507, 1.73, 0.536], [3.12, 2.172, 8.15], [4.98, 5.72, 11.698], [7.465, 1.556, 2.26], [10.1, 3.397, 9.591], [5.452, 5.52, 2.447], [1.163, 6.566, 1.432], [6.497, 8.723, 8.603], [5.808, 1.508, 8.895], [4.331, 0.036, 4.671], [11.284, 0.411, 1.507], [7.711, 9.448, 4.696], [2.231, 3.098, 3.599], [3.728, 8.112, 4.835], [11.621, 6.351, 5.23], [3.871, 3.588, 5.771], [7.979, 4.353, 6.23], [10.546, 10.384, 7.984]], "Ti": [[1.567, 8.248, 3.424], [7.429, 5.615, 0.634], [4.351, 3.523, 10.373], [3.563, 0.693, 10.254], [5.877, 7.708, 3.771], [11.932, 11.852, 6.19], [11.099, 1.494, 11.144], [10.371, 1.027, 8.374], [6.78, 11.904, 4.137], [5.278, 0.364, 1.845], [9.121, 8.61, 9.665], [0.885, 0.076, 8.989], [6.994, 4.03, 10.196], [3.353, 11.589, 7.47], [1.448, 11.689, 11.839], [1.553, 7.396, 6.346], [2.664, 4.646, 8.259], [6.235, 1.044, 11.345], [1.073, 4.319, 5.861], [3.24, 5.637, 4.129], [10.43, 4.433, 7.229], [2.55, 0.58, 2.746], [7.059, 10.135, 11.151], [4.286, 10.462, 0.174], [4.481, 10.001, 3.196], [6.022, 8.098, 0.932], [6.195, 7.297, 6.488], [8.994, 6.901, 5.436], [5.789, 3.32, 0.921], [5.926, 4.98, 4.957], [5.203, 10.784, 9.248], [5.056, 6.212, 9.083], [7.709, 4.203, 2.966], [8.838, 11.775, 6.265], [8.21, 7.125, 2.882], [8.497, 9.046, 7.009], [9.948, 5.255, 1.734], [9.975, 2.471, 2.599], [0.05, 5.441, 9.183], [0.53, 2.43, 7.503], [2.441, 1.431, 5.638], [5.475, 1.482, 6.412], [10.971, 9.268, 5.341], [11.026, 7.307, 2.911], [2.425, 5.802, 10.893], [2.322, 10.256, 5.284], [2.087, 7.47, 9.046], [8.778, 8.336, 0.522], [0.77, 2.377, 1.382], [10.069, 4.45, 4.51], [9.461, 5.605, 10.637], [10.087, 11.032, 10.487], [4.551, 8.264, 10.546], [11.791, 4.482, 11.846], [7.216, 10.101, 2.128], [7.881, 2.263, 4.833], [10.955, 7.597, 7.662], [8.857, 0.001, 0.866], [4.875, 2.681, 3.633], [9.597, 11.837, 3.883], [0.462, 4.733, 3.036], [5.758, 10.247, 6.223], [0.215, 10.934, 3.454], [5.6, 3.987, 7.702], [3.911, 8.743, 7.582], [3.666, 7.328, 1.685], [8.068, 2.372, 7.881], [7.819, 11.338, 8.581], [0.042, 1.803, 4.183], [2.082, 8.628, 11.883], [0.238, 9.422, 9.85]], "Zr": [[11.474, 9.719, 0.892], [1.514, 2.821, 10.431], [2.954, 4.338, 1.222], [11.445, 7.243, 11.405], [8.152, 6.154, 8.192], [8.773, 3.051, 0.176]]}}, "run_times": ["tight r²SCAN relaxation in our DFT code, 6 runs (97 to 103 atoms): 45 to 103 s each on 16 vCPUs (AMD EPYC).", "r²SCAN relaxations in our DFT code at a strain of each sign, 28 runs (97 to 103 atoms): 95 to 331 s each on 16 vCPUs (AMD EPYC, Intel Xeon)."]}